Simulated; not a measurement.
{"formula": "La(CN2)Br", "space_group": "P2_1/m", "property": "orbital make-up of the electronic states", "method": {"name": "r²SCAN, with Löwdin's projections of the states", "program": "our DFT code", "known_error": "In our tests on 61 crystals, our DFT code and VASP agreed within 0.05 eV on a centre and 1 point on a share nine times in ten, but another choice of orbitals often changes a share by 10 to 60% of itself, and typically moves a centre by 0.1 eV, or by 0.3 for an early metal's d and 0.7 for a metal's p."}, "notes": ["Our DFT code projects the states on free atoms' orbitals, made orthogonal by Löwdin's method, and our own script averages over energy, so counts and shares are approximate.", "A shell's centre is the mean energy of the middle 80% of its filled states, over all its element's atoms, and its marks are the means around their 10% and 90% points. Its count includes its share of the bonds, so a formally empty shell has one too.", "What a shell has below the lowest energy that is counted, as in the 2s bands of N, O and F, is left out, so its count can be short.", "Energies are from the valence-band top, and states are counted down to −12 eV. A shell may have gaps between its marks, so its centre is a mean and needn't be a level. Weight in a distant band can pull a mark far out, and the centre too.", "The shares of the highest filled and the lowest empty state are means over any states that are degenerate with them. Those within 0.3 eV can differ, since a flatter band nearby can outweigh that state.", "The rest of the states lies in shells that aren't named, such as most elements' outer s, or in no orbital, as between the atoms. Most metals' empty p shells aren't projected on, so their neighbours' counts and shares take in part of that weight.", "The d shell of La is wide enough to take in part of the neighbours' states, so its weight in the filled states can be too high.", "The f shell of La is empty in the free atom, so its count is mixed in from other states, and its weight in the filled states depends much on the projection.", "r²SCAN puts the empty f levels of La too low, so their share of the lowest empty states can be too high.", "These states are calculated without spin–orbit coupling, which would split Br 4p.", "The remaining notes are on the crystal's structure and ground state.", "The gap in r²SCAN is typically 20 to 30% too narrow, by our tests."], "values": {"filled_shells": {"La 5d": {"electrons_per_atom": 1.3, "centre_eV": -2.9, "lower_mark_eV": -5.5, "upper_mark_eV": -0.7}, "La 4f": {"electrons_per_atom": 0.2, "centre_eV": -1.68, "lower_mark_eV": -4.7, "upper_mark_eV": -0.2}, "C 2p": {"electrons_per_atom": 1.9, "centre_eV": -4.5, "lower_mark_eV": -5.2, "upper_mark_eV": -3.3}, "N 2p": {"electrons_per_atom": 3.8, "centre_eV": -2.81, "lower_mark_eV": -5.4, "upper_mark_eV": -0.3}, "Br 4p": {"electrons_per_atom": 5.3, "centre_eV": -1.8, "lower_mark_eV": -3.2, "upper_mark_eV": -0.5}}, "shares_within_0.3_eV_of_the_valence_band_top_percent": {"N 2p": 72, "Br 4p": 20, "La 4f": 3, "La 5d": 3, "C 2p": 1, "the rest": 2}, "shares_within_0.3_eV_of_the_conduction_band_bottom_percent": {"La 4f": 71, "La 5d": 19, "C 2p": 5, "N 2p": 2, "the rest": 3}, "shares_of_the_highest_filled_state_percent": {"N 2p": 84, "Br 4p": 10, "La 4f": 3, "La 5d": 1, "the rest": 2}, "shares_of_the_lowest_empty_state_percent": {"La 4f": 43, "La 5d": 43, "C 2p": 3, "N 2p": 3, "the rest": 7}}, "structure": {"cell": {"a": 5.396, "b": 4.088, "c": 7.839, "beta": 99.84}, "sites": [["La", "2e", 0.177, 0.25, 0.2246], ["C", "2e", 0.3482, 0.25, 0.8634], ["N", "2e", 0.1255, 0.25, 0.8844], ["N", "2e", 0.5678, 0.25, 0.8471], ["Br", "2e", 0.7407, 0.25, 0.4527]], "relaxed_in": "r²SCAN", "starting_structure": "a calculated one, made by putting other elements into a structure from the Materials Project or the Crystallography Open Database and relaxing it with the learned potential PET-OMat"}, "ground_state": {"method": "r²SCAN", "program": "our DFT code", "energy_above_hull_meV_per_atom": 0, "magnetic_order": "none"}, "run_times": {"this_property": ["Our DFT code, r²SCAN single point with density of states (10 atoms, 120 k-points, 1,078-point k-mesh for the density of states): 30 s on 16 vCPUs (Intel Xeon)."]}}